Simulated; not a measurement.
{"formula": "CrMnRuSi", "space_group": "F-43m", "property": "orbital make-up of the electronic states", "method": {"name": "r²SCAN, with Löwdin's projections of the states", "program": "our DFT code", "known_error": "In our tests on 61 crystals, our DFT code and VASP agreed within 0.05 eV on a centre and 1 point on a share nine times in ten, but another choice of orbitals often changes a share by 10 to 60% of itself, and typically moves a centre by 0.1 eV, or by 0.3 for an early metal's d and 0.7 for a metal's p."}, "notes": ["Our DFT code projects the states on free atoms' orbitals, made orthogonal by Löwdin's method, and our own script averages over energy, so counts and shares are approximate.", "A shell's centre is the mean energy of the middle 80% of its filled states, over all its element's atoms, and its marks are the means around their 10% and 90% points. Its count includes its share of the bonds, so a formally empty shell has one too.", "Energies are from the Fermi level, and states are counted down to −12 eV, or −17 for Cr 3d and Si 3p. A shell may have gaps between its marks, so its centre is a mean and needn't be a level. Weight in a distant band can pull a mark far out, and the centre too.", "Densities of states are of both spins, and are converged to about 5%, except beside narrow peaks and in dips. Those at the Fermi level are averaged over about 0.1 eV, so beside a steep edge they take in its tail.", "The rest of the states lies in shells that aren't named, such as most elements' outer s, or in no orbital, as between the atoms. Most metals' empty p shells aren't projected on, so their neighbours' counts and shares take in part of that weight.", "The remaining notes are on the crystal's structure and ground state.", "r²SCAN can give a metal moments that are too large, or that the real one lacks, and can choose the wrong order."], "structure": {"cell": {"a": 5.893}, "sites": [["Cr", "4a", 0, 0, 0], ["Mn", "4c", 0.25, 0.25, 0.25], ["Ru", "4b", 0.5, 0.5, 0.5], ["Si", "4d", 0.75, 0.75, 0.75]], "relaxed_in": "r²SCAN", "starting_structure": "a calculated one from the Open Quantum Materials Database"}, "values": {"filled_shells": {"Cr 3d": {"electrons_per_atom": 5.2, "centre_eV": -2.45, "lower_mark_eV": -5.0, "upper_mark_eV": -0.8}, "Mn 3d": {"electrons_per_atom": 5.6, "centre_eV": -2.83, "lower_mark_eV": -4.9, "upper_mark_eV": -1.1}, "Ru 4d": {"electrons_per_atom": 7.5, "centre_eV": -2.95, "lower_mark_eV": -5.4, "upper_mark_eV": -1.0}, "Si 3p": {"electrons_per_atom": 3.0, "centre_eV": -4.4, "lower_mark_eV": -6.4, "upper_mark_eV": -1.4}}, "states_at_the_fermi_level_per_eV_per_atom": 0.53, "mean_states_per_eV_per_atom_in_ranges_from_the_fermi_level": {"−1.5 to 0 eV": 0.78, "−0.3 to 0 eV": 0.61, "0 to 0.3 eV": 0.36, "0 to 1.5 eV": 0.6}, "shares_at_the_fermi_level_percent": {"Ru 4d": 37, "Cr 3d": 32, "Mn 3d": 15, "Si 3p": 6, "the rest": 10}, "states_at_the_fermi_level_per_eV_per_atom_of_its_element": {"Cr 3d": 0.68, "Mn 3d": 0.31, "Ru 4d": 0.79, "Si 3p": 0.12}}, "ground_state": {"method": "r²SCAN", "program": "our DFT code", "energy_above_hull_meV_per_atom": 0, "magnetic_order": "ferrimagnetic"}, "notes_on_the_results": {"notes": ["Within 1.5 eV of the Fermi level the density of states, per eV and atom and averaged over about 0.1 eV, is highest (1.76) at −1.45 eV. Within 1.5 eV of the Fermi level it is lowest (0.14) at +0.75 eV."]}, "run_times": {"this_property": ["Our DFT code, r²SCAN single point with density of states (4 atoms, 10×10×10 k-mesh, 19×19×19 k-mesh for the density of states, spin-polarised): 39 s on 4 vCPUs (AMD EPYC)."]}}